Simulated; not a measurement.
{"formula": "Sr2CuO2Br2", "space_group": "I4/mmm", "property": "the electronic and static permittivities, Born charges and optical vibrations at Γ", "method": {"name": "the dielectric response, starting from the crystal as relaxed in r²SCAN", "program": "our DFT code", "run_in": "PBEsol+U", "as_run": ["Perturbation theory here doesn't take r²SCAN with spin, so the crystal was relaxed again in PBEsol+U, with a U of 7 eV on Cu. Its cell is then 4.6% smaller, and its gap on the k-mesh is 0.78 eV."], "in_general": "Perturbation theory gives the electronic permittivity and Born charges, without dispersion corrections. Where it can't take the ground state's functional, the crystal is relaxed in another. Harmonic vibrations give the ions' part. Against measurements, r²SCAN's electronic permittivity was typically 5% off (HSE06's 2%), at worst 31% high or 66% low, and the top frequency 3%. Across 120 crystals, r²SCAN's static permittivity was typically 4% off below 20, and 21% above. Our DFT code gives the electrons' response and force constants. A repeat uses VASP. Our own scripts take slopes where VASP gives only forces or Berry phases, impose symmetry and sum rules, find the modes, and apply Gonze and Lee's formulas.", "caveats": ["In our tests on other crystals, without a U, PBEsol's electronic permittivity was typically 10% above measurement, and more at narrow gaps."]}, "notes": ["Our DFT code calculated the response to a field and the vibrations at Γ by perturbation theory in PBEsol+U, for the relaxed crystal, in its magnetic order and averaged over that order's domains."], "structure": {"cell": {"a": 3.974, "c": 18.017}, "sites": [["Sr", "4e", 0, 0, 0.4071], ["Cu", "2a", 0, 0, 0], ["O", "4c", 0, 0.5, 0], ["Br", "4e", 0, 0, 0.1725]], "relaxed_in": "r²SCAN", "starting_structure": "a calculated one from the Materials Project"}, "values": {"electronic_permittivity": 5.35, "static_permittivity": 10.6, "refractive_index": 2.314, "birefringence": 0.422, "lowest_optical_vibration_at_Γ_in_cm⁻¹": 71, "highest_vibration_at_Γ_without_the_longitudinal_shift_in_cm⁻¹": 500, "highest_vibration_at_Γ_with_the_longitudinal_shift_in_cm⁻¹": 542}, "notes_on_the_results": {"notes": ["Perturbation theory here doesn't take r²SCAN with spin, so the crystal was relaxed again in PBEsol+U, with a U of 7 eV on Cu. Its cell is then 4.6% smaller, and its gap on the k-mesh is 0.78 eV. In our tests on other crystals, without a U, PBEsol's electronic permittivity was typically 10% above measurement, and more at narrow gaps.", "Electronic permittivity ε∞, with the ions held: 5.98 in the plane of a and b and 4.10 along c, with a mean of 5.35. Well below the gap and above the vibrations, the mean gives a refractive index of 2.314, and the birefringence is 0.422, with the lower index for a field along c.", "Born charges in e, as means over directions: Sr +2.45, Cu +2.12 (principal values +1.11, +2.62 and +2.62), O −2.27 (principal values −3.29, −1.85 and −1.66), Br −1.24.", "Static permittivity, with the ions free and the cell held: 11.2 in the plane of a and b and 9.24 along c, with a mean of 10.6. Of the 5.20 that the ions add to the mean, 1.25 comes from the vibration at 164 cm⁻¹ (kinetic energy 47% Sr and 40% Cu), 1.12 from that at 100 cm⁻¹ (59% Br, 25% Cu and 15% Sr) and 0.97 from that at 313 cm⁻¹ (86% O and 13% Cu). The polar vibrations' mean frequency, weighted by what each adds and taken over inverse squares, is 146 cm⁻¹.", "Optical vibrations at Γ, without the longitudinal shift, in cm⁻¹: 71 (×2), 100*, 104, 106* (×2), 130*, 133 (×2), 164* (×2), 197, 230, 313* (×2), 344*, 500* (×2). Those marked * are infrared-active. The lowest one's kinetic energy is 62% Br and 38% Sr, and the highest one's 89% O and 11% Cu. With the field that a long polar wave brings, the highest frequency in any direction is 542 cm⁻¹."]}, "run_times": {"this_calculation": ["Our DFT code, PBEsol+U single point, 5 runs (14 atoms, spin-polarised): from 5 s (24 k-points, light settings) to 58 s (192 k-points) on 4 vCPUs (AMD EPYC), summing to 98 s.", "Our DFT code, PBEsol+U search for the lowest filling of the orbitals, 2 runs (14 atoms, 15 k-points, spin-polarised, light settings): 4 to 7 s each on 4 vCPUs (AMD EPYC).", "Our DFT code, PBEsol+U relaxation, 2 runs (14 atoms, spin-polarised): 19 s (189 k-points, 2 steps) and 73 s (75 k-points, 11 steps) on 16 vCPUs.", "Our DFT code, PBEsol+U single point with band energies, 2 runs (14 atoms, 189 k-points, spin-polarised): 16 s (bands at 101 k-points) and 19 s (bands at 35 k-points) on 16 vCPUs (AMD EPYC).", "Our DFT code, PBEsol+U DFPT Γ-point phonons, permittivity and Born charges with their ground state (14 atoms, 120 k-points, 640-point k-mesh for the field's response in a reduced basis, spin-polarised): 13 min on 16 vCPUs (Intel Xeon).", "Together these used 4.2 vCPU-hours."]}}